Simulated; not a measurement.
{"formula": "CoPd2Al3", "space_group": "P4/mmm", "property": "magnetic moments under pressure", "method": {"name": "r²SCAN, from cells of slightly less and more volume with the shape and atoms relaxed, at 0 K", "program": "dft", "known_error": "In our tests of r²SCAN on three strongly magnetic metals, the net moment's fall with pressure was within 12% of the measured one in two of them, but three times too small in YFe₂, and in 29 crystals whose d ln m/d ln V was 1 or more, another meta-GGA found no magnetic order in half, and typically differed by a factor of two in the rest."}, "notes": ["The remaining notes are on the crystal's structure and ground state.", "r²SCAN puts the magnetic metals Cr, Fe and Co too low in energy beside many of their compounds, so one that has been made can seem unstable, most of all where that element is among its competing phases.", "r²SCAN can give a metal moments that are too large, or that the real one lacks, and can choose the wrong order."], "caution": "Some of these results are doubtful; see the notes after them.", "values": {"log_moment_slope_with_log_volume": null, "hydrostatic_bulk_modulus_GPa": null}, "structure": {"cell": {"a": 2.988, "c": 8.959}, "sites": [["Co", "1a", 0, 0, 0], ["Pd", "2g", 0, 0, 0.3292], ["Al", "1d", 0.5, 0.5, 0.5], ["Al", "2h", 0.5, 0.5, 0.1497]], "relaxed_in": "r²SCAN", "starting_structure": "a calculated one from the Alexandria database"}, "ground_state": {"method": "r²SCAN", "program": "dft", "energy_above_hull_meV_per_atom": 40, "magnetic_order": "antiferromagnetic"}, "notes_on_the_results": {"notes": ["Under pressure the cell's shape doesn't follow smoothly, so the numbers that follow may be far off, and don't count as results. With 2% less and more volume (steps of 0.02 in ln V), and the shape and atoms relaxed, in the same magnetic order, the pressure changes by +3.53 and −3.26 GPa, which is a bulk modulus of 170 GPa. Each 1% of volume changes a by 0.45% and c by 0.10%. The integral of the spin density's size, which is 0.22 μB per atom, changes by −4.22% when squeezed and by +3.87% when stretched, so d ln m/d ln V is 2.02."]}, "run_times": {"this_property": ["r²SCAN relaxation in a fixed cell, 7 runs (12 atoms, 576 k-points, spin-polarised): from 16 s (2 steps) to 37 s (4 steps) on 16 vCPUs (Intel Xeon), summing to 3.2 min."]}}